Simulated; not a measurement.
{"formula": "MnRh3S4", "space_group": "P-43m", "property": "plasma frequency and Fermi velocity", "method": {"name": "r²SCAN", "program": "The DFT code and BoltzTraP2 26.3.1", "known_error": "In our tests on 28 metals, its plasma frequencies missed the measured ones by 13% in the median and were mostly too high, most of all in the magnets Fe and FeSn, at 1.7 and 2.6 times the measured."}, "notes": ["BoltzTraP2 interpolated the bands from 80 irreducible k-points. The sums over the Fermi surface are at 300 K, without spin–orbit coupling, averaged over magnetic domains. The plasma frequency is Drude's, unscreened. All electrons are taken to have one mean free path λ, which isn't calculated. Correlations that make electrons heavier are left out.", "These are the figures of the magnetic order that is given, and can change much with that order.", "The remaining notes are on the crystal's structure and ground state.", "Without a U, r²SCAN can turn an insulating sulfide or selenide with moments into a metal, as r²SCAN did GaV₄S₈ in our tests, though most such metals had no gap in HSE06 either.", "r²SCAN can give a metal moments that are too large, or that the real one lacks, and can choose the wrong order."], "caution": "The crystal's structure or ground state is in some doubt; see the notes after the results.", "values": {"plasma_frequency_eV": 1.96, "rms_fermi_velocity_1e5_m_per_s": 1.9, "resistivity_times_mean_free_path_1e-16_ohm_m2": 26.4}, "structure": {"cell": {"a": 5.385}, "sites": [["Mn", "1a", 0, 0, 0], ["Rh", "3d", 0.5, 0, 0], ["S", "4e", 0.2362, 0.2362, 0.2362]], "relaxed_in": "r²SCAN", "starting_structure": "a calculated one from the Alexandria database"}, "ground_state": {"method": "r²SCAN", "program": "dft", "energy_above_hull_meV_per_atom": 284, "magnetic_order": "antiferromagnetic", "kind_of_order_is_decided_in_this_method": false}, "notes_on_the_results": {"notes": ["On their own k-mesh, these sums have 0.79 states per eV and atom at the Fermi level.", "The remaining notes are on the crystal's structure and ground state.", "The magnetic order is undecided, since the lowest states are too close to rank with confidence.", "In its magnetic order, a distortion strains the crystal by up to 0.5%, which is averaged out in the structure that is given."]}, "run_times": {"this_property": ["r²SCAN single point with band energies, 3 runs (16 atoms, 432 k-points, spin-polarised): from 47 s (bands at 36 k-points) to 2.1 min (bands at 320 k-points) on 16 vCPUs (AMD EPYC), summing to 3.9 min.", "BoltzTraP2, band interpolation and Boltzmann transport, 2 runs (16 atoms, 18 bands): 3 s (36 irreducible k-points) and 4 s (80 irreducible k-points) on 4 vCPUs (Intel Xeon).", "Together these used 63 vCPU-minutes."]}}